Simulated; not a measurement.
{"formula": "CsLiYCl5", "space_group": "C2/c", "property": "effective masses", "method": {"name": "r²SCAN+rVV10 without spin–orbit coupling or phonons, as the bare bands' conductivity masses, averaged over each edge's carriers at 300 K", "program": "The DFT code and BoltzTraP2 26.3.1", "known_error": "We have no test on bands as narrow as its holes', whose masses depend strongly on the functional, and whose real carriers often hop as small polarons, while in our tests the electrons' masses of 12 semiconductors were 8% off HSE06's."}, "notes": ["A carrier's mass is the harmonic mean over directions.", "The distance to the next band is the least at one k-point, among the states within 0.1 eV of the edge.", "Coordinates of k are in the reciprocal axes of the conventional cell.", "The remaining notes are on the crystal's structure and ground state.", "The gap of a halide in r²SCAN+rVV10 is typically 25 to 35% too narrow, by our tests."], "structure": {"cell": {"a": 8.801, "b": 12.08, "c": 9.886, "beta": 110.43}, "sites": [["Cs", "4e", 0, 0.3487, 0.25], ["Li", "4e", 0, 0.6896, 0.25], ["Y", "4a", 0, 0, 0], ["Cl", "4e", 0, 0.0718, 0.25], ["Cl", "8f", 0.0987, 0.1994, 0.6004], ["Cl", "8f", 0.1997, 0.4253, 0.9312]], "relaxed_in": "r²SCAN+rVV10", "starting_structure": "a calculated one from the Alexandria database"}, "values": {"electron_mass_mₑ": 2.0, "electron_masses_by_direction_mₑ": {"along c": 0.72, "normal to the bc plane": 14, "along b": 39}, "electron_density_of_states_mass_mₑ": 4.1, "effective_density_of_conduction_states_at_300_K_per_cm3": 2.1e+20, "conduction_bottom_at": "Γ", "distance_to_the_next_conduction_band_eV": 0.09, "hole_mass_mₑ": 11, "hole_masses_by_direction_mₑ": {"normal to the bc plane": 6.0, "along b": 12, "along c": 44}, "hole_density_of_states_mass_mₑ": 16, "effective_density_of_valence_states_at_300_K_per_cm3": 1.7e+21, "valence_top_at": "zone-boundary point k = (0.5, 0.5, 0)", "distance_to_the_next_valence_band_eV": 0.0}, "ground_state": {"method": "r²SCAN+rVV10", "program": "dft", "energy_above_hull_meV_per_atom": 59, "magnetic_order": "none"}, "notes_on_the_results": {"notes": ["The valence band comes within 0.02 eV of its top at Γ too."]}, "run_times": {"this_property": ["r²SCAN+rVV10 single point with band energies, 6 runs (16 atoms, 3×3×3 k-mesh): from 5 s (bands at 39 k-points) to 39 s (bands at 320 k-points) on 16 vCPUs, summing to 2.2 min.", "BoltzTraP2, band interpolation and Boltzmann transport (16 atoms, 14 bands, 556 irreducible k-points): 20 s on 4 vCPUs (AMD EPYC).", "Together these used 36 vCPU-minutes."]}}